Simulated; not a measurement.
{"formula": "CdTe", "space_group": "P6_422", "property": "point defect", "of": {"defect": "F on Te's site"}, "method": {"name": "r²SCAN+rVV10 supercell at one k-point, searched from several starting structures in PBEsol, corrected for its size, and set against HSE06's band edges", "program": "VASP 6.6.1, with our DFT code for the band edges and the permittivity, and pydefect 0.10.1 for the correction"}, "notes": ["Charges from +1 to −1 were calculated, in a supercell of 54 atoms whose images lie 13.0 Å apart. There, at one mean-value k-point, away from Γ, VASP relaxed twelve defect structures with PBEsol, and then, with r²SCAN+rVV10, the best at each charge that the defect held. A relaxation stops, often at its first step in the second functional, once it is predicted to gain under 4 meV more in the first or 8 meV in the second, and that gain is counted. One that runs out of steps may have up to 50 meV left. The size correction (after Kumagai and Oba) uses a static permittivity of 17.2 to 17.9 by axis.", "F₂ is taken as no richer than at 1000 K and 1 bar, and all else is at 0 K.", "Only the nearest neighbours are listed, so longer bonds may be left out.", "The remaining notes are on the crystal's structure and ground state.", "A real form can lie above another if it is made at high pressure or temperature. DFT can also misrank two forms, as r²SCAN puts rutile above anatase, and hcp Co above bcc.", "Without spin–orbit coupling, a narrow gap in r²SCAN+rVV10 of a compound of Sb, Te, Hg or Tl can be too wide as well as too narrow."], "structure": {"cell": {"a": 4.526, "c": 10.426}, "sites": [["Cd", "3c", 0.5, 0, 0], ["Te", "3d", 0.5, 0, 0.5]], "relaxed_in": "r²SCAN+rVV10", "starting_structure": "a calculated one from the Materials Project"}, "values": {"host_band_gap_eV": 0.92, "stable_charges": [1, 0], "transition_levels": [{"charges": "+1/0", "above_valence_band_eV": 0.92, "below_conduction_band_eV": 0.0, "kind": "shallow donor"}], "formation_energy_with_fermi_level_at_valence_band_top_eV": {"+1": 0.63, "0": 1.54, "-1": 2.62}, "formation_energy_with_fermi_level_in_mid_gap_eV": 1.09, "growth_for_these_energies": {"favours_the_defect": "most", "chemical_potentials_from_elements_at_0_K_eV": {"F": -3.79, "Te": -0.89}, "in_equilibrium_with": ["elemental Cd", "solid CdF₂ from the Materials Project"]}}, "measured": ["Measured on CdTe (F-43m): defect level below the conduction band 13.71 meV (for F, donor, Te site, tentative assignment, photoluminescence).", "Measured on CdTe (F-43m): defect level below the conduction band 0.01371 eV (for F, donor, Te site, tentative assignment, photoluminescence)."], "ground_state": {"method": "r²SCAN+rVV10", "program": "our DFT code", "energy_above_hull_meV_per_atom": 72, "magnetic_order": "none"}, "notes_on_the_results": {"notes": ["Aligned by the mean electrostatic potential, HSE06's valence-band top lies 0.20 eV below r²SCAN+rVV10's, and its conduction-band bottom 0.09 eV above r²SCAN+rVV10's, whose gap is 0.63 eV with the supercell's settings. These values leave out spin–orbit coupling, which narrows the ground state's gap by 0.09 eV. Unless it is said below, a deep level stays put while those edges move, so its depth changes by that edge's shift.", "The level (+1/0) is shallow: no deeper state of its electron was found by a search that began in PBEsol, and a hydrogen-like model with a calculated band mass of 0.089 free-electron masses binds it by under 0.01 eV. No negative state was found to be stable in the gap (though the crossing (+1/−1) lies only 0.07 eV inside the conduction band).", "At a charge of +1, it has 3 Cd at 2.28 to 2.63 Å, where Te had 4 Cd at 2.85 Å (of which 1 Cd is now 4.57 Å away), and lies 0.7 Å off the site, and one Cd atom has moved 1.2 Å away from the defect's site.", "At a charge of −1 it or the atoms near it can rearrange, but the best such structure that was found misses being stable by 0.15 eV where it comes nearest: it has 3 Cd at 2.26 to 2.56 Å, where Te had 4 Cd at 2.85 Å (of which 1 Cd is now 3.59 Å away), and lies 1.1 Å off the site, and one Cd atom has moved 1.5 Å towards the defect's site.", "The remaining notes are on the crystal's structure and ground state.", "The crystal's relaxation began in space group P3_121 with 6 atoms in the primitive cell, and ended within 0.03 Å of the higher symmetry of space group P6_422.", "The crystal lies 72 meV per atom above another structure of this formula, a measured one (COD 9008840) in space group F-43m."], "on_the_method": {"known_error": "Twenty donors' levels were 0.15 eV from measured ones on average, but the seven deeper than 0.1 eV were 0.4 off and the worst 1.4; formation energies were 0.5 eV off for Schottky and Frenkel pairs, nearly all in halides, and a like calculation of neutral oxygen vacancies was 0.8 eV off."}}, "run_times": {"this_property": ["Our DFT code, r²SCAN single point, 2 runs (6 atoms): 9 s (75 k-points) and 12 s (243 k-points) on 4 vCPUs (AMD EPYC).", "Our DFT code, r²SCAN single point with band energies, 2 runs (6 atoms, 144 k-points): 11 s (bands at 6 k-points) and 19 s (bands at 70 k-points) on 4 vCPUs (AMD EPYC).", "Our DFT code, HSE06 single point with band energies (6 atoms, 72 k-points, bands at 1 k-point): 45 s on 16 vCPUs (AMD EPYC).", "Our DFT code, r²SCAN single point with band energies (6 atoms, 144 k-points, bands at 4 k-points): 11 s on 4 vCPUs (AMD EPYC).", "Our DFT code, r²SCAN DFPT Γ-point phonons, permittivity and Born charges with their ground state (6 atoms, 144 k-points, further k-points of its own for the field's response): 56 s on 16 vCPUs (AMD EPYC).", "pydefect, finite-size charge corrections, 10 runs: 2 to 3 s each on 4 vCPUs (AMD EPYC), summing to 25 s.", "Its runs, timed or not, include those on the perfect crystal, and any on an element, but not those behind its hull of competing phases."]}}